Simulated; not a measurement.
{"formula": "RbTaCl6", "space_group": "R-3m", "property": "refractive index and optical absorption", "method": {"name": "r²SCAN+rVV10 by independent particles, moved to HSE06's gap, without excitons, local fields, phonons or spin–orbit coupling", "program": "dft", "known_error": "In our tests on 54 crystals with direct gaps over 1.2 eV, it missed the refractive index measured below the gap by 3% on average, while Abbe numbers were about a quarter too high, and absorption near the edge was often only half the measured."}, "notes": ["The onsets share the error of HSE06's gap. We have no test on such crystals, and in our tests on other compounds of early transition metals HSE06 was usually wider than the measured gap, mostly an edge of absorption, by 0.4 to 1.0 eV.", "The remaining notes are on the crystal's structure and ground state.", "The gap of a halide in r²SCAN+rVV10 is typically 25 to 35% too narrow, by our tests."], "caution": "Some of these results are doubtful; see the notes after them.", "structure": {"cell": {"a": 9.464, "c": 8.601}, "sites": [["Rb", "3a", 0, 0, 0], ["Ta", "3b", 0, 0, 0.5], ["Cl", "18h", 0.1169, 0.8831, 0.6591]], "relaxed_in": "r²SCAN+rVV10", "starting_structure": "a calculated one from the Open Quantum Materials Database"}, "values": {"refractive_index_at_long_wavelengths": 1.91, "electronic_permittivity": 3.66, "refractive_index_at_589_nm": 1.99, "refractive_index_at_589_nm_by_polarisation": {"across c": 1.99, "along c": 1.98}, "birefringence_at_long_wavelengths": 0.002, "birefringence_at_589_nm": 0.002, "abbe_number": 16, "onset_of_direct_absorption_at_1_per_μm_eV": 3.91, "onset_above_band_gap_eV": 0.34, "onset_of_direct_absorption_at_10_per_μm_eV": 4.22, "direct_absorption_at_589_nm_per_μm": 0, "efficiency_of_an_ideal_solar_cell_0.5_μm_thick_by_direct_absorption_percent": 0.1}, "ground_state": {"method": "r²SCAN+rVV10", "program": "dft", "energy_above_hull_meV_per_atom": 18, "magnetic_order": "none"}, "notes_on_the_results": {"notes": ["Every transition is moved up by 0.87 eV, which makes the least direct gap 3.86 eV, as in HSE06. The band gap in HSE06 is 3.57 eV, and without phonons nothing is absorbed between the two.", "The transition across r²SCAN+rVV10's least direct gap, at Γ, is forbidden or nearly so: its Kane energy 2|p|²/m is under 0.01 eV. The first transition at that point whose mean Kane energy is 1 eV or more lies 0.57 eV higher.", "The polarisations' onsets lie close together: their spread, from where one reaches 1 per μm to where all do, is 0.04 eV.", "Up to 11 eV, the mean ε₂, smoothed by 0.1 eV, has peaks of 6.6 at 4.9 eV, 0.45 at 6.4 eV, 3.0 at 7.7 eV and 3.2 at 9.8 eV.", "Spin–orbit coupling, which is left out, narrows the least direct gap by 0.15 eV, and may move the onsets by as much.", "The remaining notes are on the crystal's structure and ground state.", "The crystal lies 18 meV per atom above another structure of this formula, one from the Materials Project in space group C2/c."]}, "run_times": {"this_property": ["HSE06 single point with band energies (8 atoms, 54 k-points, bands at 4 k-points): 18 s on 16 vCPUs (Intel Xeon).", "r²SCAN+rVV10 single point with independent-particle optics (8 atoms, 100 k-points, 78 bands, k·p interpolation between the k-points): 35 s on 4 vCPUs (Intel Xeon).", "r²SCAN+rVV10 single point with independent-particle optics (8 atoms, 100 k-points, 1 k-point for the optics, 23 empty bands): 19 s on 4 vCPUs (Intel Xeon).", "Together these used 8.4 vCPU-minutes."]}}